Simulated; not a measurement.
{"formula": "NH4ZnBP2O8", "space_group": "P-1", "property": "shifts of the vibrations at Γ with pressure", "method": {"name": "harmonic modes at Γ, from force constants by perturbation theory in r²SCAN, in cells with 2% less and more volume, with the shape and atoms relaxed", "program": "The DFT code, with our own scripts for the modes and their slopes", "known_error": "In our tests on 14 insulators without moments, half of 62 measured slopes, all under 10 cm⁻¹ per GPa, were met within 0.4, and nine in ten within 1.1."}, "notes": ["A Grüneisen parameter is −d ln ν/d ln V, and a slope is that times the frequency over the bulk modulus, both at zero pressure and 0 K.", "In our tests, two codes' Grüneisen parameters differed by up to 0.15 for lines above 170 cm⁻¹, and mostly by up to 0.4 for those from 90 to 150, and none under 90 was compared. For a line near 90 cm⁻¹ that pressure softens fast, they were −5.9 and −4.4.", "Polar modes are taken at their transverse frequencies.", "The cell's angles change too, so the axes' changes needn't add up to the volume's.", "The remaining notes are on the crystal's structure and ground state.", "The gap in r²SCAN is typically 20 to 30% too narrow, by our tests."], "values": {"highest_mode_slope_cm-1_per_GPa": null, "highest_mode_gruneisen_parameter": null, "least_gruneisen_parameter_of_modes_from_50_cm-1": null, "modes": [{"frequency_cm-1": 83, "symmetry": "Ag", "allowed_in": "Raman", "gruneisen_parameter": -1.7, "slope_cm-1_per_GPa": -3.1, "kinetic_energy_and_motion": "O 69%"}, {"frequency_cm-1": 90, "symmetry": "Ag", "allowed_in": "Raman", "gruneisen_parameter": 1.9, "slope_cm-1_per_GPa": 3.9, "kinetic_energy_and_motion": "O 51%, N 24%"}, {"frequency_cm-1": 105, "symmetry": "Ag", "allowed_in": "Raman", "gruneisen_parameter": 0.2, "slope_cm-1_per_GPa": 0.6, "kinetic_energy_and_motion": "Zn 45%, O 42%"}, {"frequency_cm-1": 111, "symmetry": "Au", "allowed_in": "infrared", "gruneisen_parameter": 2.7, "slope_cm-1_per_GPa": 6.7, "kinetic_energy_and_motion": "N 39%, O 38%"}, {"frequency_cm-1": 118, "symmetry": "Ag", "allowed_in": "Raman", "gruneisen_parameter": -0.6, "slope_cm-1_per_GPa": -1.5, "kinetic_energy_and_motion": "O 57%, Zn 25%"}, {"frequency_cm-1": 125, "symmetry": "Ag", "allowed_in": "Raman", "gruneisen_parameter": 0.3, "slope_cm-1_per_GPa": 0.9, "kinetic_energy_and_motion": "O 73%"}, {"frequency_cm-1": 132, "symmetry": "Ag", "allowed_in": "Raman", "gruneisen_parameter": 1.0, "slope_cm-1_per_GPa": 3.0, "kinetic_energy_and_motion": "Zn 50%, O 37%"}, {"frequency_cm-1": 133, "symmetry": "Au", "allowed_in": "infrared", "gruneisen_parameter": 0.3, "slope_cm-1_per_GPa": 1.1, "kinetic_energy_and_motion": "O 50%, Zn 29%"}, {"frequency_cm-1": 141, "symmetry": "Au", "allowed_in": "infrared", "gruneisen_parameter": 2.5, "slope_cm-1_per_GPa": 8.0, "kinetic_energy_and_motion": "O 52%, N 27%"}, {"frequency_cm-1": 146, "symmetry": "Ag", "allowed_in": "Raman", "gruneisen_parameter": 2.2, "slope_cm-1_per_GPa": 7.2, "kinetic_energy_and_motion": "N 31%, Zn 26%, O 23%"}, {"frequency_cm-1": 153, "symmetry": "Au", "allowed_in": "infrared", "gruneisen_parameter": -0.2, "slope_cm-1_per_GPa": -0.7, "kinetic_energy_and_motion": "O 55%, Zn 34%"}, {"frequency_cm-1": 161, "symmetry": "Ag", "allowed_in": "Raman", "gruneisen_parameter": 1.1, "slope_cm-1_per_GPa": 4.1, "kinetic_energy_and_motion": "O 56%, Zn 19%"}, {"frequency_cm-1": 162, "symmetry": "Au", "allowed_in": "infrared", "gruneisen_parameter": 0.1, "slope_cm-1_per_GPa": 0.3, "kinetic_energy_and_motion": "O 66%, Zn 25%"}, {"frequency_cm-1": 175, "symmetry": "Au", "allowed_in": "infrared", "gruneisen_parameter": 1.45, "slope_cm-1_per_GPa": 5.8, "kinetic_energy_and_motion": "N 44%, Zn 21%, O 16%; shifts NH₄ groups"}, {"frequency_cm-1": 179, "symmetry": "Ag", "allowed_in": "Raman", "gruneisen_parameter": 2.16, "slope_cm-1_per_GPa": 8.7, "kinetic_energy_and_motion": "N 44%, O 23%; shifts NH₄ groups"}, {"frequency_cm-1": 187, "symmetry": "Ag", "allowed_in": "Raman", "gruneisen_parameter": 1.02, "slope_cm-1_per_GPa": 4.3, "kinetic_energy_and_motion": "N 48%, O 15%; shifts NH₄ groups"}, {"frequency_cm-1": 191, "symmetry": "Au", "allowed_in": "infrared", "gruneisen_parameter": 2.85, "slope_cm-1_per_GPa": 12.3, "kinetic_energy_and_motion": "N 61%, H 19%; shifts NH₄ groups"}, {"frequency_cm-1": 196, "symmetry": "Au", "allowed_in": "infrared", "gruneisen_parameter": 1.04, "slope_cm-1_per_GPa": 4.6, "kinetic_energy_and_motion": "O 35%, Zn 26%, N 20%"}, {"frequency_cm-1": 197, "symmetry": "Ag", "allowed_in": "Raman", "gruneisen_parameter": 1.28, "slope_cm-1_per_GPa": 5.7, "kinetic_energy_and_motion": "O 54%, N 22%"}, {"frequency_cm-1": 228, "symmetry": "Ag", "allowed_in": "Raman", "gruneisen_parameter": 1.2, "slope_cm-1_per_GPa": 6.2, "kinetic_energy_and_motion": "O 47%, P 27%"}, {"frequency_cm-1": 233, "symmetry": "Au", "allowed_in": "infrared", "gruneisen_parameter": 1.16, "slope_cm-1_per_GPa": 6.1, "kinetic_energy_and_motion": "O 49%, Zn 30%"}, {"frequency_cm-1": 268, "symmetry": "Ag", "allowed_in": "Raman", "gruneisen_parameter": 0.85, "slope_cm-1_per_GPa": 5.2, "kinetic_energy_and_motion": "O 66%, P 17%"}, {"frequency_cm-1": 274, "symmetry": "Au", "allowed_in": "infrared", "gruneisen_parameter": 0.62, "slope_cm-1_per_GPa": 3.9, "kinetic_energy_and_motion": "O 69%"}, {"frequency_cm-1": 278, "symmetry": "Ag", "allowed_in": "Raman", "gruneisen_parameter": 0.52, "slope_cm-1_per_GPa": 3.2, "kinetic_energy_and_motion": "O 72%, P 16%"}, {"frequency_cm-1": 283, "symmetry": "Ag", "allowed_in": "Raman", "gruneisen_parameter": 0.41, "slope_cm-1_per_GPa": 2.6, "kinetic_energy_and_motion": "O 67%, P 18%"}, {"frequency_cm-1": 306, "symmetry": "Au", "allowed_in": "infrared", "gruneisen_parameter": 0.17, "slope_cm-1_per_GPa": 1.2, "kinetic_energy_and_motion": "O 81%"}, {"frequency_cm-1": 321, "symmetry": "Au", "allowed_in": "infrared", "gruneisen_parameter": 0.03, "slope_cm-1_per_GPa": 0.2, "kinetic_energy_and_motion": "O 67%, H 22%"}, {"frequency_cm-1": 326, "symmetry": "Au", "allowed_in": "infrared", "gruneisen_parameter": 0.36, "slope_cm-1_per_GPa": 2.7, "kinetic_energy_and_motion": "O 74%, P 17%"}, {"frequency_cm-1": 344, "symmetry": "Ag", "allowed_in": "Raman", "gruneisen_parameter": -0.11, "slope_cm-1_per_GPa": -0.8, "kinetic_energy_and_motion": "H 81%; turns NH₄ groups"}, {"frequency_cm-1": 347, "symmetry": "Au", "allowed_in": "infrared", "gruneisen_parameter": 0.12, "slope_cm-1_per_GPa": 0.9, "kinetic_energy_and_motion": "H 63%, O 30%; turns NH₄ groups"}, {"frequency_cm-1": 353, "symmetry": "Ag", "allowed_in": "Raman", "gruneisen_parameter": 0.67, "slope_cm-1_per_GPa": 5.3, "kinetic_energy_and_motion": "O 70%"}, {"frequency_cm-1": 374, "symmetry": "Au", "allowed_in": "infrared", "gruneisen_parameter": 0.42, "slope_cm-1_per_GPa": 3.5, "kinetic_energy_and_motion": "O 80%"}, {"frequency_cm-1": 376, "symmetry": "Ag", "allowed_in": "Raman", "gruneisen_parameter": 0.49, "slope_cm-1_per_GPa": 4.2, "kinetic_energy_and_motion": "O 68%"}, {"frequency_cm-1": 381, "symmetry": "Au", "allowed_in": "infrared", "gruneisen_parameter": null, "slope_cm-1_per_GPa": null, "kinetic_energy_and_motion": "H 73%, O 20%; turns NH₄ groups"}, {"frequency_cm-1": 389, "symmetry": "Ag", "allowed_in": "Raman", "gruneisen_parameter": null, "slope_cm-1_per_GPa": null, "kinetic_energy_and_motion": "H 91%; turns NH₄ groups"}, {"frequency_cm-1": 392, "symmetry": "Au", "allowed_in": "infrared", "gruneisen_parameter": 0.53, "slope_cm-1_per_GPa": 4.7, "kinetic_energy_and_motion": "O 48%, H 43%"}, {"frequency_cm-1": 398, "symmetry": "Ag", "allowed_in": "Raman", "gruneisen_parameter": null, "slope_cm-1_per_GPa": null, "kinetic_energy_and_motion": "H 56%, O 35%; turns NH₄ groups"}, {"frequency_cm-1": 404, "symmetry": "Ag", "allowed_in": "Raman", "gruneisen_parameter": 0.35, "slope_cm-1_per_GPa": 3.2, "kinetic_energy_and_motion": "O 65%, H 29%"}, {"frequency_cm-1": 407, "symmetry": "Au", "allowed_in": "infrared", "gruneisen_parameter": null, "slope_cm-1_per_GPa": null, "kinetic_energy_and_motion": "H 56%, O 39%; turns NH₄ groups"}, {"frequency_cm-1": 427, "symmetry": "Au", "allowed_in": "infrared", "gruneisen_parameter": 0.64, "slope_cm-1_per_GPa": 6.1, "kinetic_energy_and_motion": "O 83%"}, {"frequency_cm-1": 440, "symmetry": "Ag", "allowed_in": "Raman", "gruneisen_parameter": 0.41, "slope_cm-1_per_GPa": 4.0, "kinetic_energy_and_motion": "O 68%, P 19%"}, {"frequency_cm-1": 450, "symmetry": "Au", "allowed_in": "infrared", "gruneisen_parameter": 0.37, "slope_cm-1_per_GPa": 3.7, "kinetic_energy_and_motion": "O 88%"}, {"frequency_cm-1": 466, "symmetry": "Ag", "allowed_in": "Raman", "gruneisen_parameter": 0.41, "slope_cm-1_per_GPa": 4.3, "kinetic_energy_and_motion": "O 85%"}, {"frequency_cm-1": 484, "symmetry": "Ag", "allowed_in": "Raman", "gruneisen_parameter": 0.19, "slope_cm-1_per_GPa": 2.1, "kinetic_energy_and_motion": "O 70%"}, {"frequency_cm-1": 493, "symmetry": "Au", "allowed_in": "infrared", "gruneisen_parameter": 0.4, "slope_cm-1_per_GPa": 4.5, "kinetic_energy_and_motion": "O 80%"}, {"frequency_cm-1": 507, "symmetry": "Ag", "allowed_in": "Raman", "gruneisen_parameter": 0.3, "slope_cm-1_per_GPa": 3.4, "kinetic_energy_and_motion": "O 81%, P 16%"}, {"frequency_cm-1": 512, "symmetry": "Au", "allowed_in": "infrared", "gruneisen_parameter": 0.03, "slope_cm-1_per_GPa": 0.3, "kinetic_energy_and_motion": "O 65%, P 32%"}, {"frequency_cm-1": 535, "symmetry": "Ag", "allowed_in": "Raman", "gruneisen_parameter": 0.21, "slope_cm-1_per_GPa": 2.6, "kinetic_energy_and_motion": "O 76%"}, {"frequency_cm-1": 536, "symmetry": "Au", "allowed_in": "infrared", "gruneisen_parameter": 0.13, "slope_cm-1_per_GPa": 1.6, "kinetic_energy_and_motion": "O 70%, P 23%"}, {"frequency_cm-1": 545, "symmetry": "Ag", "allowed_in": "Raman", "gruneisen_parameter": 0.19, "slope_cm-1_per_GPa": 2.3, "kinetic_energy_and_motion": "O 74%, P 17%"}, {"frequency_cm-1": 564, "symmetry": "Au", "allowed_in": "infrared", "gruneisen_parameter": 0.45, "slope_cm-1_per_GPa": 5.7, "kinetic_energy_and_motion": "O 81%, P 15%"}, {"frequency_cm-1": 576, "symmetry": "Au", "allowed_in": "infrared", "gruneisen_parameter": 0.08, "slope_cm-1_per_GPa": 1.1, "kinetic_energy_and_motion": "O 67%, P 23%"}, {"frequency_cm-1": 576, "symmetry": "Ag", "allowed_in": "Raman", "gruneisen_parameter": 0.22, "slope_cm-1_per_GPa": 2.9, "kinetic_energy_and_motion": "O 64%, P 34%"}, {"frequency_cm-1": 595, "symmetry": "Au", "allowed_in": "infrared", "gruneisen_parameter": 0.22, "slope_cm-1_per_GPa": 3.0, "kinetic_energy_and_motion": "O 78%"}, {"frequency_cm-1": 603, "symmetry": "Ag", "allowed_in": "Raman", "gruneisen_parameter": 0.39, "slope_cm-1_per_GPa": 5.3, "kinetic_energy_and_motion": "O 78%, P 19%"}, {"frequency_cm-1": 622, "symmetry": "Au", "allowed_in": "infrared", "gruneisen_parameter": 0.36, "slope_cm-1_per_GPa": 5.1, "kinetic_energy_and_motion": "O 76%, P 15%"}, {"frequency_cm-1": 624, "symmetry": "Ag", "allowed_in": "Raman", "gruneisen_parameter": 0.2, "slope_cm-1_per_GPa": 2.8, "kinetic_energy_and_motion": "O 77%"}, {"frequency_cm-1": 694, "symmetry": "Ag", "allowed_in": "Raman", "gruneisen_parameter": 0.31, "slope_cm-1_per_GPa": 4.9, "kinetic_energy_and_motion": "O 85%"}, {"frequency_cm-1": 701, "symmetry": "Au", "allowed_in": "infrared", "gruneisen_parameter": 0.21, "slope_cm-1_per_GPa": 3.3, "kinetic_energy_and_motion": "O 64%, P 35%"}, {"frequency_cm-1": 843, "symmetry": "Au", "allowed_in": "infrared", "gruneisen_parameter": 0.24, "slope_cm-1_per_GPa": 4.5, "kinetic_energy_and_motion": "B 51%, O 43%"}, {"frequency_cm-1": 845, "symmetry": "Ag", "allowed_in": "Raman", "gruneisen_parameter": 0.22, "slope_cm-1_per_GPa": 4.2, "kinetic_energy_and_motion": "B 48%, O 47%"}, {"frequency_cm-1": 887, "symmetry": "Au", "allowed_in": "infrared", "gruneisen_parameter": 0.29, "slope_cm-1_per_GPa": 5.8, "kinetic_energy_and_motion": "O 51%, B 45%"}, {"frequency_cm-1": 929, "symmetry": "Ag", "allowed_in": "Raman", "gruneisen_parameter": 0.38, "slope_cm-1_per_GPa": 8.0, "kinetic_energy_and_motion": "B 60%, O 39%; stretches B–O"}, {"frequency_cm-1": 939, "symmetry": "Au", "allowed_in": "infrared", "gruneisen_parameter": 0.44, "slope_cm-1_per_GPa": 9.2, "kinetic_energy_and_motion": "B 58%, O 41%; stretches B–O"}, {"frequency_cm-1": 950, "symmetry": "Ag", "allowed_in": "Raman", "gruneisen_parameter": 0.58, "slope_cm-1_per_GPa": 12.4, "kinetic_energy_and_motion": "O 59%, B 34%; stretches B–O"}, {"frequency_cm-1": 963, "symmetry": "Ag", "allowed_in": "Raman", "gruneisen_parameter": 0.25, "slope_cm-1_per_GPa": 5.5, "kinetic_energy_and_motion": "O 35%, B 34%, P 31%; stretches P–O"}, {"frequency_cm-1": 964, "symmetry": "Au", "allowed_in": "infrared", "gruneisen_parameter": 0.26, "slope_cm-1_per_GPa": 5.6, "kinetic_energy_and_motion": "O 47%, P 38%, B 15%; stretches P–O"}, {"frequency_cm-1": 1003, "symmetry": "Ag", "allowed_in": "Raman", "gruneisen_parameter": 0.23, "slope_cm-1_per_GPa": 5.3, "kinetic_energy_and_motion": "O 50%, P 31%, B 18%; stretches P–O"}, {"frequency_cm-1": 1024, "symmetry": "Ag", "allowed_in": "Raman", "gruneisen_parameter": 0.28, "slope_cm-1_per_GPa": 6.4, "kinetic_energy_and_motion": "O 67%, P 30%; stretches P–O"}, {"frequency_cm-1": 1026, "symmetry": "Au", "allowed_in": "infrared", "gruneisen_parameter": 0.25, "slope_cm-1_per_GPa": 5.7, "kinetic_energy_and_motion": "O 70%, P 23%; stretches P–O"}, {"frequency_cm-1": 1028, "symmetry": "Au", "allowed_in": "infrared", "gruneisen_parameter": 0.31, "slope_cm-1_per_GPa": 7.3, "kinetic_energy_and_motion": "O 66%, P 32%; stretches P–O"}, {"frequency_cm-1": 1058, "symmetry": "Ag", "allowed_in": "Raman", "gruneisen_parameter": 0.15, "slope_cm-1_per_GPa": 3.6, "kinetic_energy_and_motion": "O 92%; stretches P–O"}, {"frequency_cm-1": 1092, "symmetry": "Au", "allowed_in": "infrared", "gruneisen_parameter": 0.15, "slope_cm-1_per_GPa": 3.6, "kinetic_energy_and_motion": "O 63%, B 20%, P 17%; stretches P–O"}, {"frequency_cm-1": 1106, "symmetry": "Au", "allowed_in": "infrared", "gruneisen_parameter": 0.28, "slope_cm-1_per_GPa": 6.9, "kinetic_energy_and_motion": "O 62%, B 23%; stretches P–O and B–O"}, {"frequency_cm-1": 1107, "symmetry": "Ag", "allowed_in": "Raman", "gruneisen_parameter": 0.21, "slope_cm-1_per_GPa": 5.3, "kinetic_energy_and_motion": "O 62%, B 22%, P 16%; stretches P–O and B–O"}, {"frequency_cm-1": 1112, "symmetry": "Ag", "allowed_in": "Raman", "gruneisen_parameter": 0.16, "slope_cm-1_per_GPa": 4.0, "kinetic_energy_and_motion": "O 58%, P 32%; stretches P–O"}, {"frequency_cm-1": 1134, "symmetry": "Au", "allowed_in": "infrared", "gruneisen_parameter": 0.17, "slope_cm-1_per_GPa": 4.4, "kinetic_energy_and_motion": "O 54%, P 33%; stretches P–O"}, {"frequency_cm-1": 1135, "symmetry": "Ag", "allowed_in": "Raman", "gruneisen_parameter": 0.25, "slope_cm-1_per_GPa": 6.3, "kinetic_energy_and_motion": "O 57%, P 42%; stretches P–O"}, {"frequency_cm-1": 1165, "symmetry": "Au", "allowed_in": "infrared", "gruneisen_parameter": 0.15, "slope_cm-1_per_GPa": 4.1, "kinetic_energy_and_motion": "O 75%, P 23%; stretches P–O"}, {"frequency_cm-1": 1177, "symmetry": "Ag", "allowed_in": "Raman", "gruneisen_parameter": 0.14, "slope_cm-1_per_GPa": 3.7, "kinetic_energy_and_motion": "O 67%, P 33%; stretches P–O"}, {"frequency_cm-1": 1187, "symmetry": "Au", "allowed_in": "infrared", "gruneisen_parameter": 0.12, "slope_cm-1_per_GPa": 3.3, "kinetic_energy_and_motion": "O 58%, P 40%; stretches P–O"}, {"frequency_cm-1": 1463, "symmetry": "Ag", "allowed_in": "Raman", "gruneisen_parameter": -0.01, "slope_cm-1_per_GPa": -0.4, "kinetic_energy_and_motion": "H 87%; bends NH₄ groups"}, {"frequency_cm-1": 1469, "symmetry": "Au", "allowed_in": "infrared", "gruneisen_parameter": 0.02, "slope_cm-1_per_GPa": 0.7, "kinetic_energy_and_motion": "H 87%; bends NH₄ groups"}, {"frequency_cm-1": 1471, "symmetry": "Au", "allowed_in": "infrared", "gruneisen_parameter": -0.07, "slope_cm-1_per_GPa": -2.4, "kinetic_energy_and_motion": "H 87%; bends NH₄ groups"}, {"frequency_cm-1": 1475, "symmetry": "Ag", "allowed_in": "Raman", "gruneisen_parameter": -0.1, "slope_cm-1_per_GPa": -3.2, "kinetic_energy_and_motion": "H 87%; bends NH₄ groups"}, {"frequency_cm-1": 1515, "symmetry": "Au", "allowed_in": "infrared", "gruneisen_parameter": 0.04, "slope_cm-1_per_GPa": 1.4, "kinetic_energy_and_motion": "H 87%; bends NH₄ groups"}, {"frequency_cm-1": 1517, "symmetry": "Ag", "allowed_in": "Raman", "gruneisen_parameter": 0.04, "slope_cm-1_per_GPa": 1.4, "kinetic_energy_and_motion": "H 87%; bends NH₄ groups"}, {"frequency_cm-1": 1734, "symmetry": "Au", "allowed_in": "infrared", "gruneisen_parameter": 0.05, "slope_cm-1_per_GPa": 2.1, "kinetic_energy_and_motion": "H 100%; bends NH₄ groups"}, {"frequency_cm-1": 1739, "symmetry": "Ag", "allowed_in": "Raman", "gruneisen_parameter": 0.02, "slope_cm-1_per_GPa": 0.7, "kinetic_energy_and_motion": "H 100%; bends NH₄ groups"}, {"frequency_cm-1": 1744, "symmetry": "Ag", "allowed_in": "Raman", "gruneisen_parameter": -0.02, "slope_cm-1_per_GPa": -0.7, "kinetic_energy_and_motion": "H 100%; bends NH₄ groups"}, {"frequency_cm-1": 1745, "symmetry": "Au", "allowed_in": "infrared", "gruneisen_parameter": -0.02, "slope_cm-1_per_GPa": -0.6, "kinetic_energy_and_motion": "H 100%; bends NH₄ groups"}, {"frequency_cm-1": 3160, "symmetry": "Ag", "allowed_in": "Raman", "gruneisen_parameter": 0.1, "slope_cm-1_per_GPa": 7.3, "kinetic_energy_and_motion": "H 94%; stretches N–H"}, {"frequency_cm-1": 3163, "symmetry": "Au", "allowed_in": "infrared", "gruneisen_parameter": 0.1, "slope_cm-1_per_GPa": 7.5, "kinetic_energy_and_motion": "H 94%; stretches N–H"}, {"frequency_cm-1": 3276, "symmetry": "Ag", "allowed_in": "Raman", "gruneisen_parameter": -0.03, "slope_cm-1_per_GPa": -2.2, "kinetic_energy_and_motion": "H 95%; stretches N–H"}, {"frequency_cm-1": 3278, "symmetry": "Au", "allowed_in": "infrared", "gruneisen_parameter": -0.03, "slope_cm-1_per_GPa": -2.6, "kinetic_energy_and_motion": "H 95%; stretches N–H"}, {"frequency_cm-1": 3309, "symmetry": "Ag", "allowed_in": "Raman", "gruneisen_parameter": -0.02, "slope_cm-1_per_GPa": -1.4, "kinetic_energy_and_motion": "H 92%; stretches N–H antisymmetrically"}, {"frequency_cm-1": 3310, "symmetry": "Au", "allowed_in": "infrared", "gruneisen_parameter": -0.01, "slope_cm-1_per_GPa": -1.1, "kinetic_energy_and_motion": "H 92%; stretches N–H antisymmetrically"}, {"frequency_cm-1": 3421, "symmetry": "Ag", "allowed_in": "Raman", "gruneisen_parameter": null, "slope_cm-1_per_GPa": null, "kinetic_energy_and_motion": "H 92%; stretches N–H antisymmetrically"}, {"frequency_cm-1": 3423, "symmetry": "Au", "allowed_in": "infrared", "gruneisen_parameter": null, "slope_cm-1_per_GPa": null, "kinetic_energy_and_motion": "H 92%; stretches N–H antisymmetrically"}], "bulk_modulus_GPa": 44, "percent_change_of_axes_for_1_percent_of_volume": {"a": 0.34, "b": 0.15, "c": 0.4}}, "structure": {"cell": {"a": 7.424, "b": 7.671, "c": 7.788, "alpha": 61.31, "beta": 77.01, "gamma": 64.89}, "sites": [["N", "2i", 0.2332, 0.3847, 0.2566], ["H", "2i", 0.1043, 0.5047, 0.2644], ["H", "2i", 0.2281, 0.3497, 0.1463], ["H", "2i", 0.2516, 0.248, 0.3861], ["H", "2i", 0.3506, 0.4342, 0.2301], ["Zn", "2i", 0.3076, 0.7479, 0.5458], ["B", "2i", 0.1962, 0.0826, 0.9992], ["P", "2i", 0.0382, 0.089, 0.7004], ["P", "2i", 0.4732, 0.2724, 0.8338], ["O", "2i", 0.0545, 0.084, 0.1661], ["O", "2i", 0.0818, 0.1748, 0.825], ["O", "2i", 0.1099, 0.7164, 0.4498], ["O", "2i", 0.2277, 0.9889, 0.6034], ["O", "2i", 0.2907, 0.2293, 0.9701], ["O", "2i", 0.3396, 0.8678, 0.0353], ["O", "2i", 0.4407, 0.5024, 0.7791], ["O", "2i", 0.4919, 0.2208, 0.6652]], "relaxed_in": "r²SCAN", "starting_structure": "a calculated one from the Materials Project"}, "ground_state": {"method": "r²SCAN", "program": "dft", "energy_above_hull_meV_per_atom": 0, "magnetic_order": "none"}, "notes_on_the_results": {"notes": ["The lines at 381, 389, 398, 407, 3421 and 3423 cm⁻¹ move too unevenly on the two sides to have a single slope. Squeezing and stretching give Grüneisen parameters of 0.85 and −0.64 at 381 cm⁻¹; 0.71 and −0.74 at 389 cm⁻¹; 0.94 and 0.05 at 398 cm⁻¹; 1.02 and 0.09 at 407 cm⁻¹; 0.04 and −0.01 at 3421 cm⁻¹; 0.04 and −0.01 at 3423 cm⁻¹. Any other figure for such a line is the mean of the two sides', and counts as no value.", "A separate calculation of its harmonic spectrum, by frozen waves, found no imaginary mode at its own wavevectors."]}, "run_times": {"this_property": ["r²SCAN relaxation in a fixed cell, 11 runs (34 atoms, 5×5×5 k-mesh): from 21 s (1 step) to 51 s (7 steps) on 16 vCPUs, summing to 7.1 min.", "r²SCAN DFPT Γ-point phonons with their ground state, 3 runs (34 atoms, 3×3×3 k-mesh): 92 s to 1.7 min each on 16 vCPUs (Intel Xeon), summing to 5.0 min.", "Together these used 3.2 vCPU-hours."]}}